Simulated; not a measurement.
{"formula": "Ba2MgS2Cl2", "space_group": "I4/mmm", "property": "band gap", "method": {"name": "HSE06, without phonons or spin–orbit coupling, but for the values that name the coupling", "program": "dft", "known_error": "In our tests on 150 semiconductors to which it gave 1 to 4 eV, HSE06 missed the measured gap by 0.3 eV on average, and was up to about 1 eV too narrow in ionic ones."}, "notes": ["Coordinates of k are in the reciprocal axes of the conventional cell."], "values": {"band_gap_eV": 3.53, "gap_type": "indirect", "valence_top_at": "zone-boundary point k = (0.5, 0.5, 0.5)", "conduction_bottom_at": "zone-boundary point k = (0, 0, 1)", "least_direct_gap_eV": 3.94, "least_direct_gap_at": "zone-boundary point k = (0, 0, 1)", "band_gap_with_spin_orbit_eV": 3.53}, "structure": {"cell": {"a": 4.92, "c": 15.854}, "sites": [["Ba", "4e", 0, 0, 0.3755], ["Mg", "2a", 0, 0, 0], ["S", "4c", 0, 0.5, 0], ["Cl", "4e", 0, 0, 0.1781]], "relaxed_in": "r²SCAN+rVV10", "starting_structure": "a calculated one from the Alexandria database"}, "ground_state": {"method": "r²SCAN+rVV10", "program": "dft", "energy_above_hull_meV_per_atom": 63, "band_gap_eV": 2.97, "magnetic_order": "none"}, "notes_on_the_results": {"notes": ["Spin–orbit coupling doesn't change the gap in r²SCAN on this structure, and so is taken not to change HSE06's."]}, "run_times": {"this_property": ["HSE06 single point with band energies (7 atoms, 75 k-points, bands at 3 k-points): 8 s on 16 vCPUs (Intel Xeon).", "r²SCAN single point, 2 runs (7 atoms): 5 s (75 k-points) and 8 s (243 k-points) on 4 vCPUs (Intel Xeon).", "r²SCAN single point with band energies, 2 runs (7 atoms, 75 k-points): 7 s (bands at 12 k-points) and 10 s (bands at 39 k-points) on 4 vCPUs (Intel Xeon).", "r²SCAN+SOC single point with band energies (7 atoms, 75 k-points, with a search for the band edges over many further k-points): 7 s on 16 vCPUs (Intel Xeon).", "Together these used 6.0 vCPU-minutes.", "Of these, the runs added for a study of the band edges with spin–orbit coupling (methods run: r²SCAN, r²SCAN+SOC) used 3.9 vCPU-minutes.", "A calculation may also rest on runs that weren't added for it."]}}